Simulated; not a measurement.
{"property": "core-level binding energies and their shifts (XPS)", "surface": "bare cubic TaN(100), distorted", "species": "TiCl4 (titanium tetrachloride), adsorbed whole. Its Ti is bonded to 1 N and 2 Ta of the surface; 4 of its Cl are each bonded to 1 Ta of the surface.", "structure_from": "r²SCAN+rVV10 in our DFT code relaxed it, after a search with a learned potential. It's the lowest structure found in which the adsorbate stays whole, and its reactions, which may lead lower, weren't searched for. In that functional it lies at -5.31 eV from the clean slab and the free adsorbate.", "series": ["Core levels after adsorption of compounds of Ti on bare cubic TaN(100), distorted, changing the ligands", "Core levels after adsorption of the compounds MCl4 on bare cubic TaN(100), distorted, changing the central atom M", "Core levels after adsorption of TiCl4 on the bare (100) faces of cubic nitrides and carbides, changing the compound"], "slab": "The slab was cut from the bulk crystal, with 3 atomic layers. The lowest is held at the bulk's places. The best arrangements from annealing with the learned potential PET-MAD-S were at most 0.01 eV lower in DFT. Here its cell has 48 Ta, 48 N, Ti and 4 Cl in all, on 1.54 nm², which makes 0.65 of the added species per nm². Real cubic TaN has vacancies. This perfect, thin slab distorts, which lifts one top N in four and lowers the energy by about 0.17 eV for each top Ta. That pattern is this cell's, not a measured one, and an adsorbate can change it. The clean face is metastable, as a rearranged form of a slab of 64 atoms lies about 0.9 eV lower in r²SCAN+rVV10.", "definition": "A binding energy is the energy that takes one electron out of that atom's core shell, with the other electrons relaxed and the nuclei held, as in the main line of an X-ray photoelectron spectrum (XPS). It counts from the Fermi level. For a shift from a gas, the clean face's work function is added. A shift is this line less the other, so that a positive one is a higher binding energy. Its initial-state part is the change in the depth of the shell's Kohn–Sham level without a hole, and its final-state part is the rest, which is negative where the hole is better screened. Satellites, multiplets and vibrations are left out.", "method": "Plane-wave PAW DFT in VASP 6.6.1, in r²SCAN, RPBE and PBEsol, all on that one structure, with a cutoff of 450 eV, real-space projectors, Gaussian smearing of 0.15 eV, a Γ-centred 3×3 mesh, and the Coulomb kernel cut off across the vacuum. The PAW files are Ta_pv, N_GW, Ti_sv and Cl_GW. Each energy is the difference of two self-consistent total energies, with and without the hole (ΔSCF). The hole is spherical and has no spin, and the rest of the core is frozen. The runs have no spin. The electron goes to the Fermi level. Our own classical correction, for a charge and its mirror image with the calculated dipole, takes out the repulsion of the hole's periodic images. Charges are Bader's, from critic2, and count the hole's own. They're only a rough guide to a shift, since a hole makes its atom's basin swell, and the border between two atoms of one element moves easily. So a species' gain of Bader electrons overstates what the hole draws from the slab, most of all where its atom is bonded to the surface. A bond here is a distance within about 0.4 Å of the sum of two covalent radii.", "scale": "The calculation gives only differences, so each functional is made to match one measured line of each element, which no shift depends on: Ti 2p3/2 at 453.8 eV from the Fermi level in titanium (as given by the X-Ray Data Booklet); Cl 2p3/2 at 207.39 eV in HCl gas (as given by Beach, 1985); Ta 4f7/2 at 21.6 eV from the Fermi level in tantalum (as given by the X-Ray Data Booklet); N 1s at 405.52 eV in NH3 gas (as given by Jana and Herbert, 2023).", "known_errors": "Our lab check was on faces of metals, clean and with atoms or small molecules. r²SCAN missed 19 measured shifts of the substrate's own top atoms by 0.07 eV on average, or 20% of their mean size (RPBE by 0.06 eV and PBEsol by 0.06 eV), and by 0.1 at most, and had the right sign in 15 of the 15 of 0.2 eV or more. It missed 34 binding energies by 0.20 eV on average, or 0.05% (RPBE by 0.26 eV and PBEsol by 0.27 eV), and by 0.7 at most. In a change of those from one species or surface to another it missed by 0.29 eV, or 23% of the changes' mean size. That met our own marks. It had no case like this one, with such a species on this sort of substrate, so these values' errors may be larger. A transition metal's own line in a compound is less sure: r²SCAN missed 6 measured shifts of Ti, Cr, Fe and Co between gases by 0.45 eV on average, or 18% (HSE06 by 0.30 eV). The scale of Ti and Ta is set in a metallic crystal, and carries over to other materials less well. On such scales r²SCAN's binding energies of gases were off from measurements by -0.1 to +0.1 eV for Sn, -1.2 to -0.3 eV for Ti, -1.1 to -0.3 eV for Cr, +0.3 to +0.4 eV for Fe and +0.2 to +0.9 eV for Co (at most 0.3%), and no other element was tested. A distance between such a line and another element's has that error too, and shifts between like compounds should be surer. On the molecules by which we chose the PAW files, r²SCAN's shifts differed on average from those of all-electron PySCF, whose whole core relaxes, by 0.09 eV for Ti (3%; 3 molecules; 0.10 eV in the final-state part alone), 0.09 eV for Cl (3%; 7 molecules; 0.03 eV in the final-state part alone), 0.19 eV for Ta (6%; 3 molecules; 0.07 eV in the final-state part alone) and 0.04 eV for N (1%; 8 molecules; 0.02 eV in the final-state part alone). In tests on Al, Cu or Ru, a line moved by 0.02 eV on average and 0.07 at most with the holes twice as far apart, at the same coverage (6 holes, in PBEsol); by 0.01 eV on average and 0.02 at most with a finer k-mesh (6 holes, in PBEsol); by 0.04 eV on average and 0.14 at most with a cutoff of 600 eV and exact projectors (6 holes, in r²SCAN). At the top of a tall species the holes' distance moved one by 0.11 eV. No thicker slab of a metal was tested. No shift of a surface species from a free molecule was checked against measurements, and such a one also has the error of the face's vacuum level. The lines are for this coverage, and include the field of the species in the other cells. In three PBEsol tests outside metals, a quarter of the coverage moved a line by 0.14 to 0.37 eV, or 14 to 27% of the species' change to the vacuum level. A line also depends on its structure: bonds 0.02 Å shorter moved one molecule's Hf 4f by 0.22 eV.", "substrate": {"about": "Its own lines are of a hole in a supercell of 128 atoms of the bulk crystal, at the slab's calculated lattice. The scales' crystals have lattices of their own, so even a pure metal's line can differ a little from the one that sets its scale.", "doubt": "Ta's levels in the clean slab's middle lie 0.8 eV higher than the bulk's, from the Fermi level in r²SCAN. So the slab is probably too thin, or too distorted, and its lines and shifts may be off by as much.", "binding_energy_eV": {"Ta 4f7/2": {"r²SCAN": 24.02, "RPBE": 23.92, "PBEsol": 23.89}, "N 1s": {"r²SCAN": 398.42, "RPBE": 398.45, "PBEsol": 398.64}}, "clean_face's_work_function_eV": {"r²SCAN": 3.28, "RPBE": 3.18, "PBEsol": 3.49}, "work_function_with_the_species_in_r²SCAN_eV": 3.81}, "lines": [{"line": "Ti 2p3/2", "atom": "Ti1", "which_is": "Ti in TiCl4, bonded to 4 Cl, and to N and 2 Ta of the surface", "atoms_like_it_with_itself": 1, "bond_lengths_ang": {"Cl": [2.39, 2.39, 2.47, 2.47], "surface N": [2.03], "surface Ta": [2.79, 2.79]}, "height_over_the_clean_face's_outermost_heavy_atom_ang": 1.4, "doubt": "So cases with and without spin compare poorly.", "binding_energy_eV": {"RPBE": 454.49, "PBEsol": 454.51}, "shifts": [{"from": "free TiCl4's Ti bonded to 4 Cl", "eV": {"RPBE": -6.93, "PBEsol": -6.56}, "initial-state_part_in_r²SCAN_eV": -3.44, "final-state_part_in_r²SCAN_eV": -3.76}], "in_r²SCAN": {"bader_charge_without_and_with_the_hole_e": [1.57, 1.22], "species'_gain_of_bader_electrons_with_the_hole": 1.28, "correction_for_the_hole's_images_already_included_eV": 0.0}}, {"line": "Cl 2p3/2", "atom": "Cl2", "which_is": "Cl in TiCl4, bonded to Ti, and to Ta of the surface", "atoms_like_it_with_itself": 4, "bond_lengths_ang": {"Ti": [2.47], "surface Ta": [2.51]}, "height_over_the_clean_face's_outermost_heavy_atom_ang": 1.8, "binding_energy_eV": {"r²SCAN": 199.44, "RPBE": 199.42, "PBEsol": 199.41}, "shifts": [{"from": "free TiCl4's Cl bonded to Ti", "eV": {"r²SCAN": -3.31, "RPBE": -3.31, "PBEsol": -3.13}, "initial-state_part_in_r²SCAN_eV": -1.28, "final-state_part_in_r²SCAN_eV": -2.03}], "in_r²SCAN": {"bader_charge_without_and_with_the_hole_e": [-0.68, -0.04], "species'_gain_of_bader_electrons_with_the_hole": 0.56, "range_of_the_like_atoms'_initial-state_shifts_from_this_one_eV": [0.0, 0.23], "correction_for_the_hole's_images_already_included_eV": -0.02}}, {"line": "Ta 4f7/2", "atom": "Ta3", "which_is": "surface Ta bonded to 5 N, and to Cl and Ti of the species", "atoms_like_it_with_itself": 2, "bond_lengths_ang": {"N": [2.22, 2.25, 2.25, 2.26, 2.32], "species Cl": [2.47], "species Ti": [2.79]}, "height_over_the_clean_face's_outermost_heavy_atom_ang": -0.5, "binding_energy_eV": {"r²SCAN": 23.87, "RPBE": 23.76, "PBEsol": 23.73}, "shifts": [{"from": "the substrate's own line", "eV": {"r²SCAN": -0.15, "RPBE": -0.16, "PBEsol": -0.16}, "initial-state_part_in_r²SCAN_eV": -0.27, "final-state_part_in_r²SCAN_eV": 0.12}], "in_r²SCAN": {"bader_charge_without_and_with_the_hole_e": [1.8, 1.33], "correction_for_the_hole's_images_already_included_eV": 0.0}}, {"line": "N 1s", "atom": "N4", "which_is": "surface N bonded to 5 Ta, and to Ti of the species", "atoms_like_it_with_itself": 1, "bond_lengths_ang": {"Ta": [2.2, 2.2, 2.2, 2.25, 2.25], "species Ti": [2.03]}, "height_over_the_clean_face's_outermost_heavy_atom_ang": -0.6, "binding_energy_eV": {"r²SCAN": 398.08, "RPBE": 398.14, "PBEsol": 398.34}, "shifts": [{"from": "the substrate's own line", "eV": {"r²SCAN": -0.34, "RPBE": -0.31, "PBEsol": -0.3}, "initial-state_part_in_r²SCAN_eV": -0.41, "final-state_part_in_r²SCAN_eV": 0.07}], "in_r²SCAN": {"bader_charge_without_and_with_the_hole_e": [-1.82, -1.5], "correction_for_the_hole's_images_already_included_eV": 0.0}}, {"line": "Ta 4f7/2", "atom": "Ta5", "which_is": "surface Ta bonded to 5 N, and to Cl of the species", "atoms_like_it_with_itself": 2, "bond_lengths_ang": {"N": [2.15, 2.2, 2.2, 2.22, 2.31], "species Cl": [2.51]}, "height_over_the_clean_face's_outermost_heavy_atom_ang": -0.7, "binding_energy_eV": {"r²SCAN": 24.1, "RPBE": 23.95, "PBEsol": 23.92}, "shifts": [{"from": "the substrate's own line", "eV": {"r²SCAN": 0.08, "RPBE": 0.03, "PBEsol": 0.02}, "initial-state_part_in_r²SCAN_eV": -0.03, "final-state_part_in_r²SCAN_eV": 0.11}], "in_r²SCAN": {"bader_charge_without_and_with_the_hole_e": [1.95, 1.46], "correction_for_the_hole's_images_already_included_eV": 0.0}}], "agreement_of_the_functionals": {"shifts_whose_sign_they_agree_on": 4, "shifts_whose_sign_they_disagree_on": 0, "other_shifts_within_0.1_eV_of_zero_in_one_or_more": 1, "their_mean_span": "0.19 eV, or 9% of the shifts' mean size"}, "clean_face's_top_atoms'_binding_energies_in_r²SCAN_eV": ["N bonded to 5 Ta, 0.0 Å deep: 397.65", "Ta bonded to 5 N, 0.7 Å deep: 23.85", "N bonded to 5 Ta, 0.6 Å deep: 397.33"], "structure": {"about": "In Å, with z along the outward normal. The atoms with lines are numbered, and the rest of the species and the slab's nearest atoms follow.", "cell_ang": [[12.409, 0.0, 0.0], [0.0, 12.409, 0.0], [0.0, 0.0, 17.0]], "atoms": ["Ti1 0.00 0.00 0.00", "Cl2 1.76 -1.67 0.43", "Ta3 -1.38 1.45 -1.94", "N4 0.33 0.00 -2.00", "Ta5 1.75 1.69 -2.08", "Cl -1.64 1.67 0.50", "Cl -1.64 -1.67 0.50", "Cl 1.76 1.67 0.43", "N 3.28 3.19 -1.93", "Ta -0.05 0.00 -4.16", "Ta 1.75 -1.69 -2.08", "N 0.10 3.13 -1.88", "N 1.67 1.35 -4.27", "N -3.06 0.00 -2.03", "Ta -1.38 -1.45 -1.94", "N -1.43 1.73 -4.18", "N 3.31 0.00 -2.01", "N -2.98 3.13 -2.02", "Ta 3.05 3.06 -4.15", "Ta 0.30 3.09 -4.12", "N 1.67 -1.35 -4.27", "Ta -2.79 0.00 -4.20", "Ta 1.58 4.77 -2.11", "N 0.10 -3.13 -1.88", "Ta 3.41 0.00 -4.15", "Ta 4.94 1.63 -2.11", "N 3.28 -3.19 -1.93", "N -2.98 -3.13 -2.02", "Ta -4.63 1.66 -2.11", "N -1.43 -1.73 -4.18", "Ta -3.10 3.10 -4.23", "Ta -1.27 4.78 -2.09"]}, "run_times": ["the ground state of a slab in VASP, in PBEsol and then RPBE and then r²SCAN (101 atoms): 1,920 s on 16 vCPUs (AMD EPYC).", "a core hole of a slab in VASP, in PBEsol and then RPBE and then r²SCAN, 5 runs (101 atoms): 1,494 to 2,645 s each on 16 vCPUs (AMD EPYC, Intel Xeon)."]}